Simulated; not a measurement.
{"material": "β-Al₀.₇₅Ga₁.₂₅O₃/β-Al₁.₂₅Ga₀.₇₅O₃ on β-Ga₂O₃(010)", "family": "junctions of β-Ga₂O₃'s alloys", "design": {"substrate": "beta-Ga2O3", "face": "010", "first": "beta-Al0.75Ga1.25O3", "second": "beta-Al1.25Ga0.75O3"}, "junction": "β-Al₀.₇₅Ga₁.₂₅O₃/β-Al₁.₂₅Ga₀.₇₅O₃ on β-Ga₂O₃(010)", "structure": "β-gallia", "substrate": "β-Ga₂O₃", "face": "(010)", "method": {"program": "dft", "version": "0.2.0 for most permittivities and relaxations of superlattices", "settings": "PAW at 520 eV. Each layer is relaxed in r²SCAN as a strained bulk crystal. Its band edges are those of a dielectric-dependent hybrid, which is PBE0 with its share of exact exchange set once to the inverse of the layer's electronic permittivity in r²SCAN. r²SCAN adds the shifts from a finer k-mesh and from spin–orbit coupling. The potentials at the atoms of an r²SCAN superlattice line up the two layers, whose middles are held while the interfaces relax, and the barriers are the mean of its two interfaces'."}, "check_against_measurements": {"summary": "The barrier for electrons was compared with 10 measured junctions of β-(Al,Ga)₂O₃ on β-Ga₂O₃ (Bhuiyan et al., 2020, 2021 and 2023; Wakabayashi et al., 2018), each a valence offset from photoemission plus measured gaps, with up to 52% Al, which was rounded to eighths. Its mean error was 0.07 eV in a value and 0.12 eV in a change between two junctions, but nine of the ten come from one laboratory and are uncertain by 0.15 to 0.2 eV, and four are on (100), which isn't offered here since its calculated value depends by up to 0.2 eV on where the alloy's cell is cut. The barrier for holes, on which the type of alignment rests, failed its check, and the face's effect, alloys with In or more Al, other substrates and the gaps are unchecked.", "properties": {"barrier for electrons": {"bar": "met", "least_change_taken_as_resolved": "0.2 eV"}}, "failed": {"barrier for holes": "an error in a change of 0.133 eV, against a bar of 0.06 and 0.125 for predicting no change"}}, "warnings": "An alloy is one small ordered cell, the interfaces are undoped, and the atoms don't vibrate. Whether a layer could be grown, or would relax its strain, separate or take another structure, is untested.", "definitions": "The barrier for electrons is the second layer's conduction edge less the first's, and that for holes is the first's valence edge less the second's. Of the four methods, the last is the result, and the only one that the check against measurements speaks of. The substrate only sets the lattice in the plane. Strain is positive under tension, against a lattice that in an alloy is interpolated linearly between calculated ones.", "barriers_from_the_first_layer_into_the_second_eV": {"r²SCAN": {"electrons": 0.476, "holes": -0.066}, "HSE06": {"electrons": 0.45, "holes": -0.054}, "dielectric-dependent hybrid": {"electrons": 0.517, "holes": 0.069}, "that hybrid with spin–orbit coupling": {"electrons": 0.517, "holes": 0.069}}, "calculated_alignment": "between straddling and staggered, as one barrier is under 0.1 eV", "layers": [{"material": "β-Al₀.₇₅Ga₁.₂₅O₃", "is_an_ordered_model_of_an_alloy": true, "strains_along_the_cell_vectors_in_the_plane_percent": [1.24, 1.39], "principal_strains_in_the_plane_percent": [1.22, 1.45], "strain_along_the_growth_percent": -1.25, "mean_bonds_A": {"Al–O": 1.943, "Ga–O": 1.996, "Ga–O in tetrahedra": 1.851}, "electronic_permittivity_r2scan": 3.47, "share_of_exact_exchange": 0.288, "orbitals_of_the_edges_r2scan": {"valence": {"O 2p": 0.985, "Ga 4p": 0.005}, "conduction": {"O 2s": 0.302, "O 2p": 0.054, "Al 3s": 0.13, "Ga 4s": 0.495, "Ga 4p": 0.018}}, "gap_eV": {"r²SCAN": 3.505, "HSE06": 4.651, "dielectric-dependent hybrid": 5.781, "that hybrid with spin–orbit coupling": 5.781}, "structure_before_relaxing_A": {"symbols": ["O", "O", "O", "O", "O", "O", "O", "O", "O", "O", "O", "O", "Al", "Al", "Al", "Ga", "Ga", "Ga", "Ga", "Ga"], "cell": [[5.809, 0.0, 0.0], [-2.925066, 11.899769, 0.0], [0.0, 0.0, 2.967325]], "positions": [[0.156354, 1.963462, 0.0], [2.764431, 2.05866, 0.0], [0.04208, 5.902285, 0.0], [2.841854, 5.997484, 0.0], [0.119503, 9.841109, 0.0], [2.72758, 9.936307, 0.0], [4.304387, 0.047599, 1.483662], [1.582036, 3.891225, 1.483662], [4.190113, 3.986423, 1.483662], [-1.306179, 7.913346, 1.483662], [1.301898, 8.008545, 1.483662], [-1.420453, 11.85217, 1.483662], [2.990452, 4.045922, 0.0], [-0.106518, 7.853848, 0.0], [1.356015, 1.903963, 1.483662], [1.527919, 9.995806, 1.483662], [4.354899, 1.070979, 0.0], [-1.470965, 10.82879, 0.0], [-0.008432, 4.878905, 1.483662], [2.892366, 7.020864, 1.483662]]}, "structure_after_relaxing_A": {"symbols": ["O", "O", "O", "O", "O", "O", "O", "O", "O", "O", "O", "O", "Al", "Al", "Al", "Ga", "Ga", "Ga", "Ga", "Ga"], "cell": [[5.809, 0.0, 0.0], [-2.925066, 11.899769, 0.0], [0.0, 0.0, 2.95376]], "positions": [[0.21836, 1.962715, 0.0], [2.754704, 2.111545, -0.0], [0.033759, 5.935364, -0.0], [2.833933, 5.91884, 0.0], [0.085036, 9.783703, 0.0], [2.744145, 9.946777, -0.0], [4.305986, 0.058262, 1.47688], [1.589529, 3.864084, 1.47688], [4.138182, 4.002829, 1.47688], [-1.268801, 7.844284, 1.47688], [1.271935, 7.977441, 1.47688], [-1.406892, 11.941722, 1.47688], [2.953981, 4.054633, -0.0], [-0.094406, 7.811038, 0.0], [1.396392, 1.922382, 1.47688], [1.501408, 10.006443, 1.47688], [4.375224, 1.144055, -0.0], [-1.46109, 10.853336, -0.0], [-0.026263, 4.848927, 1.47688], [2.89422, 7.009311, 1.47688]]}}, {"material": "β-Al₁.₂₅Ga₀.₇₅O₃", "is_an_ordered_model_of_an_alloy": true, "strains_along_the_cell_vectors_in_the_plane_percent": [2.09, 2.33], "principal_strains_in_the_plane_percent": [2.06, 2.43], "strain_along_the_growth_percent": -1.56, "mean_bonds_A": {"Al–O": 1.946, "Al–O in tetrahedra": 1.797, "Ga–O in tetrahedra": 1.852}, "electronic_permittivity_r2scan": 3.28, "share_of_exact_exchange": 0.305, "orbitals_of_the_edges_r2scan": {"valence": {"O 2p": 0.98, "Al 3p": 0.006, "Ga 4p": 0.006}, "conduction": {"O 2s": 0.295, "O 2p": 0.07, "Al 3s": 0.232, "Al 3p": 0.006, "Ga 4s": 0.376, "Ga 4p": 0.022}}, "gap_eV": {"r²SCAN": 3.914, "HSE06": 5.047, "dielectric-dependent hybrid": 6.367, "that hybrid with spin–orbit coupling": 6.367}, "structure_before_relaxing_A": {"symbols": ["O", "O", "O", "O", "O", "O", "O", "O", "O", "O", "O", "O", "Al", "Al", "Al", "Al", "Al", "Ga", "Ga", "Ga"], "cell": [[5.809, 0.0, 0.0], [-2.925066, 11.899769, 0.0], [0.0, 0.0, 2.918885]], "positions": [[0.156354, 1.963462, 0.0], [2.764431, 2.05866, 0.0], [0.04208, 5.902285, 0.0], [2.841854, 5.997484, 0.0], [0.119503, 9.841109, 0.0], [2.72758, 9.936307, 0.0], [4.304387, 0.047599, 1.459442], [1.582036, 3.891225, 1.459442], [4.190113, 3.986423, 1.459442], [-1.306179, 7.913346, 1.459442], [1.301898, 8.008545, 1.459442], [-1.420453, 11.85217, 1.459442], [2.990452, 4.045922, 0.0], [-0.106518, 7.853848, 0.0], [1.356015, 1.903963, 1.459442], [1.527919, 9.995806, 1.459442], [4.354899, 1.070979, 0.0], [-1.470965, 10.82879, 0.0], [-0.008432, 4.878905, 1.459442], [2.892366, 7.020864, 1.459442]]}, "structure_after_relaxing_A": {"symbols": ["O", "O", "O", "O", "O", "O", "O", "O", "O", "O", "O", "O", "Al", "Al", "Al", "Al", "Al", "Ga", "Ga", "Ga"], "cell": [[5.809, 0.0, 0.0], [-2.925066, 11.899769, 0.0], [0.0, 0.0, 2.911936]], "positions": [[0.163925, 1.878439, 0.0], [2.797499, 2.056325, 0.0], [0.053176, 5.965688, 0.0], [2.836162, 5.921722, 0.0], [0.130848, 9.830662, 0.0], [2.664833, 9.999186, 0.0], [4.303023, 0.070143, 1.455968], [1.584389, 3.829642, 1.455968], [4.149592, 4.006646, 1.455968], [-1.25969, 7.895209, 1.455968], [1.298085, 8.052184, 1.455968], [-1.403967, 11.906521, 1.455968], [2.960225, 4.025649, 0.0], [-0.058758, 7.851049, 0.0], [1.377301, 1.873881, 1.455968], [1.480697, 10.052212, 1.455968], [4.361417, 1.082642, 0.0], [-1.487827, 10.809181, 0.0], [-0.015688, 4.853231, 1.455968], [2.904098, 7.037479, 1.455968]]}}], "superlattice": {"thicknesses_A": {"β-Al₀.₇₅Ga₁.₂₅O₃": 10.3, "β-Al₁.₂₅Ga₀.₇₅O₃": 10.2}, "atoms_held": [2, 5, 9, 12, 16, 19, 22, 25, 29, 32, 36, 39, 44, 47, 50, 53, 58, 61, 64, 67, 71, 74, 78, 81, 85, 88, 93, 96, 100, 103, 107, 110, 113, 116, 121, 124, 127, 130, 135, 138], "structure_before_relaxing_A": {"symbols": ["O", "O", "O", "O", "O", "O", "O", "O", "O", "O", "O", "O", "O", "O", "O", "O", "O", "O", "O", "O", "O", "O", "O", "O", "O", "O", "O", "O", "O", "O", "O", "O", "O", "O", "O", "O", "O", "O", "O", "O", "O", "O", "Al", "Al", "Al", "Al", "Al", "Al", "Al", "Al", "Al", "Al", "Ga", "Ga", "Ga", "Ga", "Ga", "Ga", "Ga", "Ga", "Ga", "Ga", "Ga", "Ga", "Ga", "Ga", "Ga", "Ga", "Ga", "Ga", "O", "O", "O", "O", "O", "O", "O", "O", "O", "O", "O", "O", "O", "O", "O", "O", "O", "O", "O", "O", "O", "O", "O", "O", "O", "O", "O", "O", "O", "O", "O", "O", "O", "O", "O", "O", "O", "O", "O", "O", "O", "O", "Al", "Al", "Al", "Al", "Al", "Al", "Al", "Al", "Al", "Al", "Al", "Al", "Al", "Al", "Al", "Al", "Al", "Ga", "Ga", "Ga", "Ga", "Ga", "Ga", "Ga", "Ga", "Ga", "Ga", "Ga"], "cell": [[5.809, 0.0, 0.0], [-2.925066, 11.899769, 0.0], [0.0, 0.0, 20.529936]], "positions": [[0.21836, 1.962715, 0.0], [0.21836, 1.962715, 2.95376], [0.21836, 1.962715, 5.90752], [0.21836, 1.962715, 8.86128], [2.754704, 2.111545, 2.95376], [2.754704, 2.111545, 5.90752], [2.754704, 2.111545, 8.86128], [0.033759, 5.935364, 0.0], [0.033759, 5.935364, 2.95376], [0.033759, 5.935364, 5.90752], [0.033759, 5.935364, 8.86128], [2.833933, 5.91884, 2.95376], [2.833933, 5.91884, 5.90752], [2.833933, 5.91884, 8.86128], [0.085036, 9.783703, 0.0], [0.085036, 9.783703, 2.95376], [0.085036, 9.783703, 5.90752], [0.085036, 9.783703, 8.86128], [2.744145, 9.946777, 2.95376], [2.744145, 9.946777, 5.90752], [2.744145, 9.946777, 8.86128], [4.305986, 0.058262, 1.47688], [4.305986, 0.058262, 4.43064], [4.305986, 0.058262, 7.3844], [1.589529, 3.864084, 1.47688], [1.589529, 3.864084, 4.43064], [1.589529, 3.864084, 7.3844], [1.589529, 3.864084, 10.33816], [4.138182, 4.002829, 1.47688], [4.138182, 4.002829, 4.43064], [4.138182, 4.002829, 7.3844], [-1.268801, 7.844284, 1.47688], [-1.268801, 7.844284, 4.43064], [-1.268801, 7.844284, 7.3844], [-1.268801, 7.844284, 10.33816], [1.271935, 7.977441, 1.47688], [1.271935, 7.977441, 4.43064], [1.271935, 7.977441, 7.3844], [1.518174, 0.041953, 1.47688], [1.518174, 0.041953, 4.43064], [1.518174, 0.041953, 7.3844], [1.518174, 0.041953, 10.33816], [2.953981, 4.054633, 0.0], [2.953981, 4.054633, 2.95376], [2.953981, 4.054633, 5.90752], [2.953981, 4.054633, 8.86128], [-0.094406, 7.811038, 2.95376], [-0.094406, 7.811038, 5.90752], [-0.094406, 7.811038, 8.86128], [1.396392, 1.922382, 1.47688], [1.396392, 1.922382, 4.43064], [1.396392, 1.922382, 7.3844], [1.501408, 10.006443, 1.47688], [1.501408, 10.006443, 4.43064], [1.501408, 10.006443, 7.3844], [1.501408, 10.006443, 10.33816], [4.375224, 1.144055, 0.0], [4.375224, 1.144055, 2.95376], [4.375224, 1.144055, 5.90752], [4.375224, 1.144055, 8.86128], [-1.46109, 10.853336, 2.95376], [-1.46109, 10.853336, 5.90752], [-1.46109, 10.853336, 8.86128], [-0.026263, 4.848927, 1.47688], [-0.026263, 4.848927, 4.43064], [-0.026263, 4.848927, 7.3844], [2.89422, 7.009311, 1.47688], [2.89422, 7.009311, 4.43064], [2.89422, 7.009311, 7.3844], [2.89422, 7.009311, 10.33816], [0.163925, 1.878439, 11.794128], [0.163925, 1.878439, 14.706064], [0.163925, 1.878439, 17.618], [2.797499, 2.056325, 11.794128], [2.797499, 2.056325, 14.706064], [2.797499, 2.056325, 17.618], [2.797499, 2.056325, 0.0], [0.053176, 5.965688, 11.794128], [0.053176, 5.965688, 14.706064], [0.053176, 5.965688, 17.618], [2.836162, 5.921722, 11.794128], [2.836162, 5.921722, 14.706064], [2.836162, 5.921722, 17.618], [2.836162, 5.921722, 0.0], [0.130848, 9.830662, 11.794128], [0.130848, 9.830662, 14.706064], [0.130848, 9.830662, 17.618], [2.664833, 9.999186, 11.794128], [2.664833, 9.999186, 14.706064], [2.664833, 9.999186, 17.618], [2.664833, 9.999186, 0.0], [4.303023, 0.070143, 10.33816], [4.303023, 0.070143, 13.250096], [4.303023, 0.070143, 16.162032], [4.303023, 0.070143, 19.073968], [1.584389, 3.829642, 13.250096], [1.584389, 3.829642, 16.162032], [1.584389, 3.829642, 19.073968], [4.149592, 4.006646, 10.33816], [4.149592, 4.006646, 13.250096], [4.149592, 4.006646, 16.162032], [4.149592, 4.006646, 19.073968], [-1.25969, 7.895209, 13.250096], [-1.25969, 7.895209, 16.162032], [-1.25969, 7.895209, 19.073968], [1.298085, 8.052184, 10.33816], [1.298085, 8.052184, 13.250096], [1.298085, 8.052184, 16.162032], [1.298085, 8.052184, 19.073968], [1.521099, 0.006752, 13.250096], [1.521099, 0.006752, 16.162032], [1.521099, 0.006752, 19.073968], [2.960225, 4.025649, 11.794128], [2.960225, 4.025649, 14.706064], [2.960225, 4.025649, 17.618], [-0.058758, 7.851049, 11.794128], [-0.058758, 7.851049, 14.706064], [-0.058758, 7.851049, 17.618], [-0.058758, 7.851049, 0.0], [1.377301, 1.873881, 10.33816], [1.377301, 1.873881, 13.250096], [1.377301, 1.873881, 16.162032], [1.377301, 1.873881, 19.073968], [1.480697, 10.052212, 13.250096], [1.480697, 10.052212, 16.162032], [1.480697, 10.052212, 19.073968], [4.361417, 1.082642, 11.794128], [4.361417, 1.082642, 14.706064], [4.361417, 1.082642, 17.618], [-1.487827, 10.809181, 11.794128], [-1.487827, 10.809181, 14.706064], [-1.487827, 10.809181, 17.618], [-1.487827, 10.809181, 0.0], [-0.015688, 4.853231, 10.33816], [-0.015688, 4.853231, 13.250096], [-0.015688, 4.853231, 16.162032], [-0.015688, 4.853231, 19.073968], [2.904098, 7.037479, 13.250096], [2.904098, 7.037479, 16.162032], [2.904098, 7.037479, 19.073968]]}, "structure_after_relaxing_A": {"symbols": ["O", "O", "O", "O", "O", "O", "O", "O", "O", "O", "O", "O", "O", "O", "O", "O", "O", "O", "O", "O", "O", "O", "O", "O", "O", "O", "O", "O", "O", "O", "O", "O", "O", "O", "O", "O", "O", "O", "O", "O", "O", "O", "Al", "Al", "Al", "Al", "Al", "Al", "Al", "Al", "Al", "Al", "Ga", "Ga", "Ga", "Ga", "Ga", "Ga", "Ga", "Ga", "Ga", "Ga", "Ga", "Ga", "Ga", "Ga", "Ga", "Ga", "Ga", "Ga", "O", "O", "O", "O", "O", "O", "O", "O", "O", "O", "O", "O", "O", "O", "O", "O", "O", "O", "O", "O", "O", "O", "O", "O", "O", "O", "O", "O", "O", "O", "O", "O", "O", "O", "O", "O", "O", "O", "O", "O", "O", "O", "Al", "Al", "Al", "Al", "Al", "Al", "Al", "Al", "Al", "Al", "Al", "Al", "Al", "Al", "Al", "Al", "Al", "Ga", "Ga", "Ga", "Ga", "Ga", "Ga", "Ga", "Ga", "Ga", "Ga", "Ga"], "cell": [[5.809, 0.0, 0.0], [-2.925066, 11.899769, 0.0], [0.0, 0.0, 20.529936]], "positions": [[0.209765, 1.94577, 0.011968], [0.217912, 1.960054, 2.956025], [0.21836, 1.962715, 5.90752], [0.219196, 1.956748, 8.855922], [2.753523, 2.10924, 2.956646], [2.754704, 2.111545, 5.90752], [2.752795, 2.107711, 8.851107], [0.04306, 5.951587, 0.016529], [0.034447, 5.942455, 2.957864], [0.033759, 5.935364, 5.90752], [0.036589, 5.941539, 8.852182], [2.834206, 5.920802, 2.955414], [2.833933, 5.91884, 5.90752], [2.834322, 5.918204, 8.853325], [0.108872, 9.806658, -0.036494], [0.088574, 9.783758, 2.953708], [0.085036, 9.783703, 5.90752], [0.091636, 9.792188, 8.860119], [2.744226, 9.942879, 2.948191], [2.744145, 9.946777, 5.90752], [2.739429, 9.956673, 8.866958], [4.302575, 0.054173, 1.475623], [4.305986, 0.058262, 4.43064], [4.306989, 0.061191, 7.391094], [1.589023, 3.862949, 1.480663], [1.589529, 3.864084, 4.43064], [1.589997, 3.865328, 7.383017], [1.587744, 3.848439, 10.338721], [4.140592, 4.007707, 1.488711], [4.138182, 4.002829, 4.43064], [4.139744, 4.002281, 7.378145], [-1.266554, 7.866702, 1.478774], [-1.268801, 7.844284, 4.43064], [-1.2689, 7.851119, 7.382548], [-1.266524, 7.868717, 10.326997], [1.277501, 7.988668, 1.477571], [1.271935, 7.977441, 4.43064], [1.273378, 7.980774, 7.381547], [1.512963, 0.027506, 1.484269], [1.518174, 0.041953, 4.43064], [1.519445, 0.042176, 7.377343], [1.520313, 0.024508, 10.320867], [2.95524, 4.048948, 0.019494], [2.953627, 4.053355, 2.958097], [2.953981, 4.054633, 5.90752], [2.95506, 4.049058, 8.849787], [-0.090982, 7.818601, 2.95803], [-0.094406, 7.811038, 5.90752], [-0.08599, 7.819216, 8.85424], [1.394031, 1.911381, 1.479515], [1.396392, 1.922382, 4.43064], [1.396903, 1.920745, 7.383683], [1.508396, 10.012766, 1.463661], [1.501408, 10.006443, 4.43064], [1.50098, 10.011998, 7.384429], [1.503078, 10.033888, 10.345567], [4.368359, 1.115944, -0.019085], [4.374441, 1.142975, 2.950115], [4.375224, 1.144055, 5.90752], [4.37386, 1.142259, 8.875481], [-1.459432, 10.846841, 2.961943], [-1.46109, 10.853336, 5.90752], [-1.459726, 10.848012, 8.845153], [-0.023756, 4.852457, 1.485411], [-0.026263, 4.848927, 4.43064], [-0.026059, 4.84782, 7.380627], [2.90119, 7.016184, 1.484934], [2.89422, 7.009311, 4.43064], [2.895423, 7.012015, 7.380037], [2.90084, 7.01639, 10.322346], [0.172028, 1.897987, 11.792373], [0.163925, 1.878439, 14.706064], [0.163493, 1.886845, 17.619592], [2.798956, 2.069773, 11.786883], [2.797499, 2.056325, 14.706064], [2.799694, 2.061926, 17.62392], [2.754101, 2.100856, 0.016885], [0.044629, 5.950865, 11.786946], [0.053176, 5.965688, 14.706064], [0.050806, 5.960208, 17.620566], [2.837068, 5.917351, 11.790524], [2.836162, 5.921722, 14.706064], [2.837615, 5.923028, 17.619446], [2.83475, 5.924203, 0.012272], [0.11023, 9.810718, 11.837082], [0.130848, 9.830662, 14.706064], [0.127212, 9.824688, 17.612801], [2.705805, 9.974577, 11.855614], [2.664833, 9.999186, 14.706064], [2.672862, 9.987767, 17.605232], [2.705436, 9.975711, -0.056707], [4.309057, 0.092495, 10.383297], [4.305792, 0.07565, 13.251971], [4.303023, 0.070143, 16.162032], [4.302186, 0.034609, 19.019203], [1.585528, 3.831398, 13.254096], [1.584389, 3.829642, 16.162032], [1.586532, 3.846878, 19.06578], [4.143496, 4.003403, 10.315219], [4.14934, 4.000856, 13.245801], [4.149592, 4.006646, 16.162032], [4.14512, 4.005606, 19.087383], [-1.26017, 7.8776, 13.252956], [-1.25969, 7.895209, 16.162032], [-1.259629, 7.872807, 19.075732], [1.278047, 7.991136, 10.326827], [1.294545, 8.041756, 13.252435], [1.298085, 8.052184, 16.162032], [1.294718, 8.039946, 19.073764], [1.527117, 0.020231, 13.252784], [1.521099, 0.006752, 16.162032], [1.521333, 0.027843, 19.082386], [2.959468, 4.03538, 11.785038], [2.960225, 4.025649, 14.706064], [2.959199, 4.035543, 17.62234], [-0.072988, 7.831898, 11.791992], [-0.058758, 7.851049, 14.706064], [-0.063505, 7.843602, 17.618188], [-0.077527, 7.830822, 0.01043], [1.389574, 1.903063, 10.338466], [1.380082, 1.883685, 13.254439], [1.377301, 1.873881, 16.162032], [1.387022, 1.897079, 19.06695], [1.477973, 10.044923, 13.264612], [1.480697, 10.052212, 16.162032], [1.481308, 10.027149, 19.054292], [4.368263, 1.113401, 11.817296], [4.361417, 1.082642, 14.706064], [4.362895, 1.090129, 17.60397], [-1.473935, 10.830957, 11.790068], [-1.487827, 10.809181, 14.706064], [-1.487357, 10.815683, 17.628438], [-1.47182, 10.832165, 0.014058], [-0.021245, 4.849127, 10.321819], [-0.017029, 4.851934, 13.250112], [-0.015688, 4.853231, 16.162032], [-0.020464, 4.852893, 19.081657], [2.900237, 7.035083, 13.24771], [2.904098, 7.037479, 16.162032], [2.900248, 7.034153, 19.080041]]}}, "run_times": ["r²SCAN relaxation of a strained layer in the DFT code, 2 runs (20 atoms): 41 to 55 s each on 16 vCPUs (AMD EPYC).", "r²SCAN bands and permittivity of a strained layer in the DFT code, 2 runs (20 atoms): 255 to 262 s each on 16 vCPUs (AMD EPYC).", "r²SCAN, HSE06, dielectric-dependent hybrid and spin–orbit levels of a strained layer in the DFT code, 2 runs (20 atoms): 74 to 111 s each on 16 vCPUs (AMD EPYC, Intel Xeon).", "r²SCAN relaxation of the superlattice (140 atoms): 217 s on 16 vCPUs (AMD EPYC)."]}